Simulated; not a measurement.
{"property": "adsorption energy", "adsorbate": "B2H6", "adsorbate_name": "diborane", "adsorbate_formula": "H6B2", "surface": "bare rutile SnO₂(110)", "series": ["Adsorption of B2H6 on bare oxides, changing the oxide", "Adsorption of B2H6 on rutile SnO₂(110), changing how the surface is ended"], "definition": "The energy of the slab with one adsorbate, less those of the relaxed clean slab and the free adsorbate, so that a negative one means binding. It has no zero-point, thermal or spin–orbit term.", "method": "Plane-wave PAW DFT, with a dipole correction and Gaussian smearing of 0.01 eV, extrapolated to none. r²SCAN+rVV10 relaxed the slabs at a cutoff of 570 eV with the Γ point. rev-vdW-DF2, RPBE-D3, HSE06-D3 and ωB97M-V are self-consistent single points on those structures, at 510 eV (570 for ωB97M-V). D3 is the dftd3 library's, with zero damping for RPBE and Becke–Johnson damping for HSE06. The free adsorbate is in a box, at Γ. The DFT code's cutoffs are the middle of a smooth edge, and its single points have its search for lower electronic states. The slab's runs have no spin, and that with the adsorbate was tested for a magnetic state.", "slab": "The slab was cut from the bulk crystal, with 4 trilayers, of which the lowest 2 are held. Its back is bare and relaxed. Its cell has 96 O and 48 Sn, and one adsorbate on one side, which is 0.78 per nm².", "search": "The learned potential PET-MAD with D3 proposed poses from 80 starts and 48 further moves, and a second search proposed other sites for a product. DFT took a few steps in 13 trials, and went on to relax 5. The search was for the whole molecule, and didn't look for its reactions, whose products may lie much lower. Starts were put in contact, so a barrier may lie between the gas and a structure here.", "known_errors": "Against 25 measured energies of small molecules on bare MgO, TiO₂ and ZnO, r²SCAN+rVV10 passed our check. It missed them by 0.12 eV on average (20% of their mean), always binding too strongly, and changes between like cases by 0.08 eV (23%). The other methods' errors in the energies were 9% in rev-vdW-DF2, 17% in RPBE-D3, 24% in HSE06-D3 and 19% in ωB97M-V. None of those adsorbates had B, so this case counts as unchecked. In 76 adsorptions of molecules on silicon and, less often, its oxide and nitride, mostly weak ones, the mean differences from our values corrected to CCSD(T) were 8% (0.05 eV) for r²SCAN+rVV10, 10% for rev-vdW-DF2, 12% for ωB97M-V, 15% for RPBE-D3 and 17% for HSE06-D3. In 70 random cases, two searches that were at least as thorough as this one differed by over 0.05 eV in five (by up to 1.2 eV, or about 50%), and in a sixth only one of them found a minimum with the molecule whole. So a lower structure is missed in a few per cent or more. In 25 cases, 1.3 to 2 times the area moved the energy by 0.02 eV on average (1%), and 0.19 at most. In 27 cases on nine crystalline faces, a slab half as thick again moved it by 0.01 eV on average (1%) and 0.08 at most, but on rutile TiO₂(110) the thickness moved it by up to 0.3 eV (12%).", "notes": ["Binding on this face changes with the number of layers. On the bare slab, split water is bound about 0.1 eV (6%) more weakly than with five or six."], "doubts": ["Some of these results are doubtful; see the notes after them."], "adsorption_energy_eV": {"r²SCAN+rVV10": -0.85, "rev-vdW-DF2": -0.69, "RPBE-D3": -0.58, "HSE06-D3": -0.83, "ωB97M-V": -0.86}, "agreement": "The 5 functionals agree on the sign. They span 0.28 eV, or 33% of r²SCAN+rVV10's value.", "lower_product_from_another_start": {"about": "So in r²SCAN+rVV10 the whole adsorbate is at best metastable. The barrier to this wasn't calculated and may be high, and other products may lie lower.", "mesh": "This state may have a partly filled band, so it and the clean slab also had single points with a Γ-centred 3×3 mesh. Those raise its energy in r²SCAN+rVV10 by 0.89 eV (19% of the first value), and give the values here. A rise from filling a band belongs to this coverage, and would be smaller for a more dilute adsorbate.", "binding": "It is split into B2H5 (bonded to the surface's O) and H (bonded to the surface's O). Within the adsorbate 2 B–H bonds opened.", "energy_from_the_same_zero_eV": {"r²SCAN+rVV10": -3.75, "rev-vdW-DF2": -4.04, "RPBE-D3": -3.52, "HSE06-D3": null, "ωB97M-V": null}, "why_null": {"HSE06-D3": "It was run only on the first mesh, which is too coarse for this state.", "ωB97M-V": "This state may have a partly filled band, which a hybrid with full exchange at long range doesn't suit."}, "the_same_on_the_first_mesh_which_is_too_coarse_eV": {"r²SCAN+rVV10": -4.64, "rev-vdW-DF2": -4.93, "RPBE-D3": -4.41, "HSE06-D3": -4.48, "ωB97M-V": null}}, "log10_of_the_desorption_rate_per_s": {"about": "Only an estimate, which takes the binding energy for the barrier. Its prefactor of 1e15 per second is assumed, and could be off by two or three powers of ten. Each 0.1 eV of error in the energy is about another, and r²SCAN+rVV10 mostly binds too strongly, so the true rate is probably higher, and may lie outside the range. A reaction may come first.", "150 °C": {"r²SCAN+rVV10": 5, "range_over_the_functionals": [5, 8]}, "300 °C": {"r²SCAN+rVV10": 8, "range_over_the_functionals": [7, 10]}}, "in_r²SCAN+rVV10": {"geometry": {"about": "A bond here is a distance within 0.4 Å of the sum of two covalent radii, or 0.3 Å with H, and a partial one within about 0.7 Å.", "binding": "Its H is near enough to the surface's Sn for a long or partial bond.", "bonds_to_the_surface": {"adsorbate H (which had bonds to 1 B) to surface Sn (which had bonds to 5 O)": {"ang": [2.24], "bond_index_ICOBI": [0.09]}}, "height_of_its_lowest_B_over_the_outermost_O_ang": 1.62, "its_most_changed_bonds_free_and_adsorbed_ang": {"B–H": [[1.188, 1.21], [1.188, 1.21], [1.313, 1.32], [1.188, 1.182]]}, "largest_move_in_the_slab_but_for_H_ang": {"O": 0.17}, "shortest_distance_to_its_periodic_images_ang": 9.02}, "parts_of_the_energy_eV": {"straining_the_slab": 0.08, "straining_the_adsorbate": 0.04, "joining_the_two_in_those_shapes": -0.97}, "rVV10's_term_within_the_whole_eV": -0.26, "bader_charges_e": {"net_on_the_adsorbate's_atoms": 0.1, "at_its_closest_bonds_before_and_after": {"adsorbate H (which had bonds to 1 B)": [-0.61, -0.62], "surface Sn (which had bonds to 5 O)": [2.53, 2.53]}}, "dipole_of_the_free_adsorbate_debye": 0.0, "shift_of_the_vacuum_level_on_adsorption_eV": -0.54, "structure": {"about": "In Å, from the slab's nearest atom, with z along the outward normal.", "cell_ang": [[11.709, 0.0, 0.0], [4.018, 10.997, 0.0], [0.0, 0.0, 34.0]], "adsorbate": ["B 1.67 1.91 3.17", "H 2.44 1.85 2.24", "H 0.44 2.16 2.77", "H 1.95 2.60 4.08", "B 0.26 0.92 3.17", "H -0.49 0.89 4.08", "H 1.49 0.66 3.58", "H 0.04 0.18 2.24"], "nearest_atoms_of_the_slab": ["Sn 0.00 0.00 0.00", "Sn 2.62 1.84 0.00", "O -1.84 2.68 1.54", "O 0.74 4.48 1.54", "O 0.59 1.95 0.10", "O 2.03 -0.11 0.24", "O -2.04 0.09 0.22", "O 3.23 3.78 0.22", "O -0.60 -1.95 0.28", "O 4.66 1.73 0.28", "Sn -0.61 3.66 0.32", "O 1.92 -2.74 1.55", "O 4.54 -0.91 1.55"]}}, "orbital_levels_from_the_vacuum_eV": {"about": "A thin slab's edges differ from a thick crystal's, and may be those of either face. An empty level within 1.2 eV of the vacuum is left out.", "r²SCAN+rVV10": {"clean_slab_over_the_whole_zone": {"highest_filled": -7.83, "lowest_empty": -6.4}, "free_adsorbate": {"highest_filled": -8.14, "lowest_empty": -1.6}, "with_the_adsorbate_on_the_mesh": {"highest_filled": -7.32, "lowest_empty": -5.83, "shares_of_those_on_the_adsorbate": [0.0, 0.01]}}, "HSE06": {"clean_slab_over_the_whole_zone": {"highest_filled": -8.64, "lowest_empty": -6.22}, "free_adsorbate": {"highest_filled": -8.85, "lowest_empty": -1.37}, "with_the_adsorbate_on_the_mesh": {"highest_filled": -8.13, "lowest_empty": -5.66, "shares_of_those_on_the_adsorbate": [0.0, 0.01]}}}, "notes_on_the_results": {"doubts": ["In the product from another start the highest filled level lies on the slab, and in HSE06 is 1.9 eV above that of the clean one, when both are counted from the vacuum on the slab's far side. That is close to the clean one's gap on the relaxations' mesh (2.4 eV), given that a transfer of charge also shifts the bands. So electrons have probably gone into the slab's conduction band. That energy may then depend more than usual on the coverage and the functional, and a self-trapped state, which could be lower, wasn't searched for."]}, "runs_below": "They are those on the slab with its adsorbate, and any that ran out of memory. The references' had like inputs, and are left out with their warnings. The first steps were stopped after six on purpose, which the DFT code can call a failure.", "run_times": ["search for poses with the learned potential PET-MAD-S 1.6.0 and D3 (152 atoms): 1,391 s on 16 vCPUs (AMD EPYC).", "r²SCAN+rVV10 first steps from several poses in the DFT code, 4 runs (152 atoms): 532 to 2,086 s each on 8 vCPUs (AMD EPYC, Intel Xeon).", "r²SCAN+rVV10 relaxation, 3 runs (152 atoms): 160 to 504 s each on 8 vCPUs (Intel Xeon).", "relaxations with a learned potential, and not DFT (152 atoms): 58 s on one shared H100.", "run in the DFT code that needed more memory, 4 runs: 120 to 1,869 s each on 8 vCPUs (AMD EPYC, Intel Xeon).", "r²SCAN+rVV10 single point, 3 runs (152 atoms): 131 to 252 s each on 16 vCPUs (AMD EPYC, Intel Xeon).", "rev-vdW-DF2 and RPBE single points, 2 runs (152 atoms): 86 to 235 s each on 8 vCPUs (Intel Xeon).", "HSE06 single point, 2 runs (152 atoms): 750 to 776 s each on 8 vCPUs (Intel Xeon).", "ωB97M-V single point, 2 runs (152 atoms): 1,224 to 2,075 s each on 16 vCPUs (Intel Xeon).", "rev-vdW-DF2 single point (152 atoms): 112 s on 16 vCPUs (AMD EPYC).", "RPBE single point (152 atoms): 101 s on 16 vCPUs (AMD EPYC)."]}